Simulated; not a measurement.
{"formula": "Ca2RhIrGe4", "space_group": "Amm2", "property": "Mössbauer parameters", "of": {"nucleus": "193Ir"}, "method": {"name": "r²SCAN", "program": "dft", "known_error": "These runs use's own PAW data, which differ from the ground state's."}, "notes": ["Spin–orbit coupling is left out, which can move the gradients at and beside Ir. In our tests it moved some heavy elements' by next to nothing, and Bi's in Bi₂Se₃ by over half.", "The line was fitted to shifts from −2.26 to +0.26 mm/s, so one outside that range may be further off."], "values": {"sites": {"Ir": {"isomer_shift_mm_per_s": 0.27, "quadrupole_splitting_mm_per_s": -2.05, "Vzz_1e21_V_per_m2": -12.6, "asymmetry": 0.61, "Vzz_axis": "along b"}}}, "structure": {"cell": {"a": 6.945, "b": 4.081, "c": 10.734}, "sites": [["Ca", "2a", 0, 0, 0], ["Ca", "2b", 0.5, 0, 0.1319], ["Rh", "2a", 0, 0, 0.2754], ["Ir", "2b", 0.5, 0, 0.8559], ["Ge", "4c", 0.1997, 0, 0.7174], ["Ge", "4c", 0.2978, 0, 0.4107]], "relaxed_in": "r²SCAN", "starting_structure": "a calculated one from the Open Quantum Materials Database"}, "ground_state": {"method": "r²SCAN", "program": "dft", "energy_above_hull_meV_per_atom": 77, "magnetic_order": "none"}, "notes_on_the_results": {"notes": ["The parameters are for atoms at rest. Velocities are for the γ ray of 73 keV. The splitting has the sign of eQVzz, for the ground level's tabulated quadrupole moment Q of +751 mb (Stone, IAEA, INDC(NDS)-0833, 2021).", "By Löwdin's projections in the DFT code, Ir's d orbitals hold 8.12 electrons, and dxy + dx²−y² − (dxz + dyz)/2 − dz² is 0.00, with z along the axis of Vzz. These counts move charge from anions to cations, so they compare only between sites with like neighbours, and to about 0.03 electron. A positive imbalance makes Vzz more positive, but uneven p orbitals, which aren't counted, often outweigh it.", "The isomer shift is against Ir metal, from the density at the nucleus by a straight line that is fitted to the measured shifts of 7 sites. So few sites make the known error itself unsure, and five of them are complex ions, which we calculated in salts of our own choice."]}, "run_times": {"this_property": ["r²SCAN single point with electric field gradients (8 atoms, 2,700 k-points): 3.0 min on 4 vCPUs (Intel Xeon).", "r²SCAN single point with electric field gradients on a coarser k-mesh as a check (8 atoms, 1,344 k-points): 2.2 min on 4 vCPUs (Intel Xeon).", "r²SCAN single point (8 atoms, 576 k-points): 46 s on 4 vCPUs (AMD EPYC).", "Together these used 24 vCPU-minutes."]}}